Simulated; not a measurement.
{"series": "TiBr2*, on the clean faces of conductors", "what_changes": "the face", "about": "These values are gathered from the members' own records, and the series may have further members that aren't given here. A pair of members is compared in the methods that have both. The methods disagree on it if two put it in opposite orders, each by more than any stated margin, and it's otherwise too close to tell if one is within that margin. Signs are counted likewise. A percentage is null where the mean size is within the margin. Agreement between methods doesn't show that they're right.", "quantities": [{"quantity": "the energy of Ti(solid) + 2 HBr(g) → TiBr2* + H2(g), in eV", "methods_and_checks": ["Plane-wave PAW DFT. rev-vdW-DF2 made the structures and vibrations, from starts that learned potentials proposed, and r²SCAN+rVV10, optB88-vdW and RPBE are single points on those structures. optB88-vdW is close kin to rev-vdW-DF2, so their agreement shows little, and RPBE has no dispersion, so it binds large fragments too weakly. A star marks what is adsorbed. Each fragment is alone in its cell on a clean face, where a film that grows is crowded and rough. Energies are electronic, with no zero-point energy unless they say so. Against 9 binding energies of H, O and small molecules on Ru, Rh and Ir, derived from measurements, the mean absolute error was 0.33 eV (29% of the mean size) in rev-vdW-DF2, 0.49 (43%) in r²SCAN+rVV10, 0.33 (29%) in optB88-vdW and 0.29 (25%) in RPBE. In rev-vdW-DF2, all of them were too strong. RPBE's error is mostly that of NH₃ and two alkanes, which it binds too weakly or not at all. In rev-vdW-DF2, 7 differences between them of over 0.2 eV (0.61 on average) were 25% off, and 100% had the right sign. So rev-vdW-DF2 missed our pass mark (0.2 eV and 25%, with differences under 50% off and 85% right in sign). Trends between faces are barely tested. No measured case had a halogen, a precursor or a large ligand, or was on Mo or a compound. In all 26 whole reactions that were checked against tabulated enthalpies (of metal halides, carbonyls and RuO₄), all four methods put the way from the gaseous precursor to the film too far uphill, by a mean 1.6 to 1.9 eV a molecule (47% to 57% of the mean size). Their spread doesn't show this error, and how it's shared among the steps is unknown."], "members": [{"member": "Al₃Ti(110)", "rev-vdW-DF2": -3.73, "r²SCAN+rVV10": -4.12, "optB88-vdW": -3.88, "RPBE": -3.18}, {"member": "C49-TiSi₂(021)", "rev-vdW-DF2": -3.98, "r²SCAN+rVV10": -4.27, "optB88-vdW": -4.06, "RPBE": -3.22}, {"member": "C54-TiSi₂(111)", "rev-vdW-DF2": -3.79, "r²SCAN+rVV10": -3.98, "optB88-vdW": -3.91, "RPBE": -3.08}, {"member": "C54-TiSi₂(131)", "rev-vdW-DF2": -5.3, "r²SCAN+rVV10": -5.65, "optB88-vdW": -5.46, "RPBE": -4.52}, {"member": "TiN(100)", "rev-vdW-DF2": -3.82, "r²SCAN+rVV10": -4.24, "optB88-vdW": -4.08, "RPBE": -2.86}, {"member": "TiSi(210)", "rev-vdW-DF2": -4.09, "r²SCAN+rVV10": -4.3, "optB88-vdW": -4.22, "RPBE": -3.3}, {"member": "γ-TiAl(110)", "note": "It has a moment, but r²SCAN+rVV10 would make the whole slab a magnet. So that method ran without spin, and its energy includes rev-vdW-DF2's change with spin, of -0.02 eV. It has a moment in RPBE that differs from rev-vdW-DF2's by over 2 μB, so that energy may include the slab's own magnetism.", "rev-vdW-DF2": -3.88, "r²SCAN+rVV10": -4.15, "optB88-vdW": -4.04, "RPBE": -3.4}], "agreement": {"margin": 0.05, "all methods but RPBE": {"on_each_member's_sign": {"agree": 7, "disagree": 0}, "on_each_pair's_order": {"agree": 14, "disagree": 2, "too_close_to_tell": 5}}, "all methods": {"on_each_member's_sign": {"agree": 7, "disagree": 0}, "on_each_pair's_order": {"agree": 11, "disagree": 6, "too_close_to_tell": 4}}, "r²SCAN+rVV10 against rev-vdW-DF2": {"on_each_member's_sign": {"agree": 7, "disagree": 0}, "on_each_pair's_order": {"agree": 15, "disagree": 2, "too_close_to_tell": 4}, "mean_difference": -0.303, "mean_absolute_difference_as_percent_of_the_mean_size": 7.4, "mean_absolute_difference_in_changes_between_members_as_percent_of_their_mean_size": 20.7}, "optB88-vdW against rev-vdW-DF2": {"on_each_member's_sign": {"agree": 7, "disagree": 0}, "on_each_pair's_order": {"agree": 16, "disagree": 0, "too_close_to_tell": 5}, "mean_difference": -0.151, "mean_absolute_difference_as_percent_of_the_mean_size": 3.7, "mean_absolute_difference_in_changes_between_members_as_percent_of_their_mean_size": 11.9}, "RPBE against rev-vdW-DF2": {"on_each_member's_sign": {"agree": 7, "disagree": 0}, "on_each_pair's_order": {"agree": 15, "disagree": 4, "too_close_to_tell": 2}, "mean_difference": 0.719, "mean_absolute_difference_as_percent_of_the_mean_size": 17.6, "mean_absolute_difference_in_changes_between_members_as_percent_of_their_mean_size": 36.4}}}]}